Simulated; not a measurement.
{"formula": "MoPt12Cu3", "space_group": "P4/mmm", "property": "relaxed structure and formation energy", "method": {"name": "r²SCAN", "program": "our DFT code", "known_error": "On alloys and other crystals with few anions or none in our tests, it missed measured formation enthalpies by 0.05 eV per atom and volumes by 1.5% on average. Its competing phases and elements may have used any of our builds. Put on one zero, their energies agreed within 0.13 meV per atom in nine of ten, but about one magnetic run in fifty ended in another state."}, "notes": ["A learned potential took the relaxation's first steps, and DFT finished it. No distortion of lower symmetry was looked for, except any that an order of spins or orbitals brings, so the crystal may be unstable against one.", "The values with spin–orbit coupling rest on a further run, with no atom moved and the spins started along c. All the others leave it out. In our tests on six compounds, our DFT code and VASP differed by 0.01 eV per atom on average in the coupling's effect on the formation energy.", "The hull is built from a list of measured and predicted phases of these elements, in the same method. Most of those were relaxed by a learned potential and then loosely by DFT, which in a few left the potential's cell as it was.", "In our tests the cohesive energies of 22 transition metals missed by 0.4 eV per atom on average, and a compound carries its elements' errors in proportion.", "The states at the Fermi level are averaged over about 0.1 eV.", "A label such as Pt1 counts that element's sites, in the structure's order.", "The formation energy is relative to bcc Mo, fcc Pt and fcc Cu.", "Our list of phases has no other structure of this formula, so none was compared."], "caution": "Some of these results are doubtful; see the notes after them.", "values": {"formation_energy_eV_per_atom": -0.18, "energy_above_hull_meV_per_atom": 22, "cohesive_energy_eV_per_atom": 5.52, "band_gap_eV": 0.0, "states_at_fermi_level_per_eV_per_atom": 0.83, "unenhanced_sommerfeld_coefficient_mJ_per_K2_per_mol_of_atoms": 1.95, "density_g_per_cm3": 18.65, "volume_Å3_per_atom": 14.62, "magnetic_order": "ferromagnetic", "kind_of_order_is_decided_in_this_method": false, "net_moment_μB_per_formula_unit": 0.3, "formation_energy_with_spin_orbit_eV_per_atom": -0.167, "band_gap_with_spin_orbit_eV": 0.0, "states_at_fermi_level_with_spin_orbit_per_eV_per_atom": 0.82, "dimensions_of_bonding": 3, "is_polar": false, "nearest_neighbours_Å": {"Pt–Cu": 2.71, "Pt–Pt": 2.73, "Mo–Pt": 2.75}, "neighbours": {"Mo": "12 Pt at 2.75 Å [cuboctahedron]", "Pt1": "8 Pt at 2.75 Å and 4 Mo at 2.75 Å [cuboctahedron]", "Pt2 and Pt3": "8 Pt at 2.73 to 2.75 Å and 4 Cu at 2.75 Å [cuboctahedron]", "Pt4": "2 Mo at 2.75 Å, 8 Pt at 2.75 Å and 2 Cu at 2.78 Å [cuboctahedron]", "Pt5": "4 Cu (2 at 2.71 and 2 at 2.73 Å) and 8 Pt (4 at 2.73 and 4 at 2.75 Å) [cuboctahedron]", "Cu1 and Cu2": "12 Pt at 2.71 to 2.78 Å [cuboctahedron]"}, "shortest_distances_of_other_pairs_Å": {"Cu–Cu": 3.8, "Mo–Mo": 3.89, "Mo–Cu": 3.92}, "lowest_mixture_of_other_formulas": [{"formula": "Pt3Cu", "space_group": "Cmmm", "share_of_atoms": 0.5, "formation_energy_eV_per_atom": -0.141, "structure_is_from": "Alexandria"}, {"formula": "MoPt6Cu", "space_group": "P4/mmm", "share_of_atoms": 0.5, "formation_energy_eV_per_atom": -0.263, "structure_is_by_analogy": true}], "energy_above_that_mixture_meV_per_atom": 22}, "structure": {"cell": {"a": 3.892, "c": 15.441}, "sites": [["Mo", "1a", 0, 0, 0], ["Pt", "1c", 0.5, 0.5, 0], ["Pt", "1d", 0.5, 0.5, 0.5], ["Pt", "2h", 0.5, 0.5, 0.2517], ["Pt", "4i", 0, 0.5, 0.1256], ["Pt", "4i", 0, 0.5, 0.3759], ["Cu", "1b", 0, 0, 0.5], ["Cu", "2g", 0, 0, 0.2538]], "relaxed_in": "r²SCAN", "before_relaxation": {"source": "a calculated one from the Alexandria database", "space_group": "P4/mmm", "cell": {"a": 3.928, "c": 15.597}, "sites": [["Mo", "1a", 0, 0, 0], ["Pt", "1c", 0.5, 0.5, 0], ["Pt", "1d", 0.5, 0.5, 0.5], ["Pt", "2h", 0.5, 0.5, 0.2514], ["Pt", "4i", 0, 0.5, 0.1252], ["Pt", "4i", 0, 0.5, 0.3759], ["Cu", "1b", 0, 0, 0.5], ["Cu", "2g", 0, 0, 0.2536]]}}, "notes_on_the_results": {"notes": ["The magnetic order is undecided, since the lowest states are too close to rank with confidence. DFT often gives a metal weak moments that the real one lacks, so this one's may not be real."]}, "run_times": {"relaxation_and_ground_state": ["The learned potential PET-MAD, first guess at the structure, which DFT may not use (16 atoms): 10 s on 4 vCPUs (AMD EPYC).", "Our DFT code, r²SCAN single point, 4 runs (16 atoms): from 24 s (36 k-points, spin-polarised) to 54 s (200 k-points, spin-polarised, light settings) on 4 vCPUs (Intel Xeon), summing to 2.5 min.", "Our DFT code, r²SCAN single point, 9 runs: from 18 s (16 atoms, 243 k-points, spin-polarised, light settings) to 3.1 min (32 atoms, 576 k-points, spin-polarised) on 16 vCPUs, summing to 9.1 min.", "Our DFT code, r²SCAN relaxation, 2 runs (16 atoms, 196 k-points, spin-polarised, 4 steps): 28 to 36 s each on 16 vCPUs (Intel Xeon).", "Our DFT code, r²SCAN single point, 2 runs (32 atoms, 128 k-points, spin-polarised, light settings): 2.1 to 2.2 min each on 16 vCPUs (Intel Xeon).", "Our DFT code, r²SCAN single point with band energies (16 atoms, 1,152 k-points, bands at 111 k-points, spin-polarised): 61 s on 16 vCPUs (AMD EPYC).", "Our DFT code, r²SCAN single point with density of states (16 atoms, 98 k-points, 784-point k-mesh for the density of states, spin-polarised): 27 s on 16 vCPUs (Intel Xeon).", "Our DFT code, r²SCAN+SOC single point with density of states (16 atoms, 98 k-points, 784-point k-mesh for the density of states): 90 s on 16 vCPUs (Intel Xeon).", "Together these used 4.8 vCPU-hours."]}}